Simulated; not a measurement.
{"series": "the reactions of one bond (at Si138–O270, one of the stack's own Si–O bonds) in a stack of HfO₂/nitrided SiO₂ on Si(001), by the reagent", "what_changes": "the reagent", "about": "These values are gathered from the members' own records, and the series may have further members that aren't given here. A pair of members is compared in the methods that have both. The methods disagree on it if two put it in opposite orders, each by more than any stated margin, and it's otherwise too close to tell if one is within that margin. Signs are counted likewise. A percentage is null where the mean size is within the margin. Agreement between methods doesn't show that they're right.", "quantities": [{"quantity": "the barrier from the start, in eV", "methods_and_checks": ["Plane-wave PAW DFT, with waves that fade out about a cutoff of 510 eV and end at 561, the one k-point (¼, ¼, ¼) and 0.01 eV of Gaussian smearing. A learned potential proposed each route, and r²SCAN and HSE06 each relaxed its ends and its elastic band, unless a member's note says otherwise. The other hybrids are single points on HSE06's path, and the other functionals on r²SCAN's. Each member has its own lowest route, so the partner atoms can differ, as well as what the series changes. A route has a start and an end. Each is this route's own local minimum, with the reactants or the products side by side, and their lowest form can lie well under it. Against 10 measured activation energies of H₂'s reaction with dangling bonds and of the H's loss, with zero-point terms, HSE06 was 0.35 eV off on average (16% of their size). That missed our marks, but beat predicting no change between like cases. The others' mean misses were: HISS 0.36 eV (17%), r²SCAN 0.39 eV (18%). At the Si and Ge of a channel, its barriers counted from H₂ in the gas were on average 0.33 eV too low (21%), and its energies to free an H atom 0.48 eV too high (18%). Some of the measured barriers count from H₂ dissolved in the oxide, which could move that first error by 0.1 eV (6%) either way. Those are all in Si, SiGe, SiC or SiO₂, and no other material's, passivant's or step's energy was checked."], "members": [{"member": "H₂", "note": "The step is Si–O + H₂ → Si–H + H–O. In HSE06 and r²SCAN the program warned that an end may lie above its minimum, which would make the barrier from it too low. In r²SCAN the path dips at least 0.07 eV under its start on that side of the top, so the barrier from that dip is higher. In r²SCAN another route's start, with the reactants placed otherwise, lies 0.19 eV under this one's, so the barrier from there is that much higher. The two paths differ in whether N159–Hf205 changes, so some of the functionals' spread may come from that.", "HSE06": 2.08, "HISS": 2.18, "r²SCAN": 2.08, "r²SCAN+rVV10": 2.09, "RPBE": 2.0}, {"member": "H₂O", "note": "The step is Si–O + H₂O → Si–OH + H–O. In r²SCAN another route's start, with the reactants placed otherwise, lies 0.29 eV under this one's, so the barrier from there is that much higher. The two paths differ in whether N159–Hf205 changes, so some of the functionals' spread may come from that.", "HSE06": 1.04, "HISS": 1.05, "r²SCAN": 1.04, "r²SCAN+rVV10": 1.04, "RPBE": 1.08}], "agreement": {"margin": 0.05, "all methods": {"on_each_member's_sign": {"agree": 2, "disagree": 0}, "on_each_pair's_order": {"agree": 1, "disagree": 0}}, "HISS against HSE06": {"on_each_member's_sign": {"agree": 2, "disagree": 0}, "on_each_pair's_order": {"agree": 1, "disagree": 0}, "mean_difference": 0.055, "mean_absolute_difference_as_percent_of_the_mean_size": 3.5, "mean_absolute_difference_in_changes_between_members_as_percent_of_their_mean_size": 8.7}, "r²SCAN against HSE06": {"on_each_member's_sign": {"agree": 2, "disagree": 0}, "on_each_pair's_order": {"agree": 1, "disagree": 0}, "mean_difference": 0.0, "mean_absolute_difference_as_percent_of_the_mean_size": 0.0, "mean_absolute_difference_in_changes_between_members_as_percent_of_their_mean_size": 0.0}, "r²SCAN+rVV10 against HSE06": {"on_each_member's_sign": {"agree": 2, "disagree": 0}, "on_each_pair's_order": {"agree": 1, "disagree": 0}, "mean_difference": 0.005, "mean_absolute_difference_as_percent_of_the_mean_size": 0.3, "mean_absolute_difference_in_changes_between_members_as_percent_of_their_mean_size": 1.0}, "RPBE against HSE06": {"on_each_member's_sign": {"agree": 2, "disagree": 0}, "on_each_pair's_order": {"agree": 1, "disagree": 0}, "mean_difference": -0.02, "mean_absolute_difference_as_percent_of_the_mean_size": 3.8, "mean_absolute_difference_in_changes_between_members_as_percent_of_their_mean_size": 11.5}}}, {"quantity": "the reverse barrier, in eV", "methods_and_checks": ["Plane-wave PAW DFT, with waves that fade out about a cutoff of 510 eV and end at 561, the one k-point (¼, ¼, ¼) and 0.01 eV of Gaussian smearing. A learned potential proposed each route, and r²SCAN and HSE06 each relaxed its ends and its elastic band, unless a member's note says otherwise. The other hybrids are single points on HSE06's path, and the other functionals on r²SCAN's. Each member has its own lowest route, so the partner atoms can differ, as well as what the series changes. A route has a start and an end. Each is this route's own local minimum, with the reactants or the products side by side, and their lowest form can lie well under it. Against 10 measured activation energies of H₂'s reaction with dangling bonds and of the H's loss, with zero-point terms, HSE06 was 0.35 eV off on average (16% of their size). That missed our marks, but beat predicting no change between like cases. The others' mean misses were: HISS 0.36 eV (17%), r²SCAN 0.39 eV (18%). At the Si and Ge of a channel, its barriers counted from H₂ in the gas were on average 0.33 eV too low (21%), and its energies to free an H atom 0.48 eV too high (18%). Some of the measured barriers count from H₂ dissolved in the oxide, which could move that first error by 0.1 eV (6%) either way. Those are all in Si, SiGe, SiC or SiO₂, and no other material's, passivant's or step's energy was checked."], "members": [{"member": "H₂", "note": "The step is Si–O + H₂ → Si–H + H–O. In HSE06 and r²SCAN the program warned that an end may lie above its minimum, which would make the barrier from it too low. In r²SCAN the path dips at least 0.07 eV under its start on that side of the top, so the barrier from that dip is higher. In r²SCAN another route's start, with the reactants placed otherwise, lies 0.19 eV under this one's, so the barrier from there is that much higher. The two paths differ in whether N159–Hf205 changes, so some of the functionals' spread may come from that.", "HSE06": 0.58, "HISS": 0.61, "r²SCAN": 0.52, "r²SCAN+rVV10": 0.52, "RPBE": 0.58}, {"member": "H₂O", "note": "The step is Si–O + H₂O → Si–OH + H–O. In r²SCAN another route's start, with the reactants placed otherwise, lies 0.29 eV under this one's, so the barrier from there is that much higher. The two paths differ in whether N159–Hf205 changes, so some of the functionals' spread may come from that.", "HSE06": 0.41, "HISS": 0.38, "r²SCAN": 0.41, "r²SCAN+rVV10": 0.4, "RPBE": 0.47}], "agreement": {"margin": 0.05, "all methods": {"on_each_member's_sign": {"agree": 2, "disagree": 0}, "on_each_pair's_order": {"agree": 1, "disagree": 0}}, "HISS against HSE06": {"on_each_member's_sign": {"agree": 2, "disagree": 0}, "on_each_pair's_order": {"agree": 1, "disagree": 0}, "mean_difference": 0.0, "mean_absolute_difference_as_percent_of_the_mean_size": 6.1, "mean_absolute_difference_in_changes_between_members_as_percent_of_their_mean_size": 35.3}, "r²SCAN against HSE06": {"on_each_member's_sign": {"agree": 2, "disagree": 0}, "on_each_pair's_order": {"agree": 1, "disagree": 0}, "mean_difference": -0.03, "mean_absolute_difference_as_percent_of_the_mean_size": 6.1, "mean_absolute_difference_in_changes_between_members_as_percent_of_their_mean_size": 35.3}, "r²SCAN+rVV10 against HSE06": {"on_each_member's_sign": {"agree": 2, "disagree": 0}, "on_each_pair's_order": {"agree": 1, "disagree": 0}, "mean_difference": -0.035, "mean_absolute_difference_as_percent_of_the_mean_size": 7.1, "mean_absolute_difference_in_changes_between_members_as_percent_of_their_mean_size": 29.4}, "RPBE against HSE06": {"on_each_member's_sign": {"agree": 2, "disagree": 0}, "on_each_pair's_order": {"agree": 1, "disagree": 0}, "mean_difference": 0.03, "mean_absolute_difference_as_percent_of_the_mean_size": 6.1, "mean_absolute_difference_in_changes_between_members_as_percent_of_their_mean_size": 35.3}}}, {"quantity": "the reaction energy, in eV", "methods_and_checks": ["Plane-wave PAW DFT, with waves that fade out about a cutoff of 510 eV and end at 561, the one k-point (¼, ¼, ¼) and 0.01 eV of Gaussian smearing. A learned potential proposed each route, and r²SCAN and HSE06 each relaxed its ends and its elastic band, unless a member's note says otherwise. The other hybrids are single points on HSE06's path, and the other functionals on r²SCAN's. Each member has its own lowest route, so the partner atoms can differ, as well as what the series changes. A route has a start and an end. Each is this route's own local minimum, with the reactants or the products side by side, and their lowest form can lie well under it. Against 10 measured activation energies of H₂'s reaction with dangling bonds and of the H's loss, with zero-point terms, HSE06 was 0.35 eV off on average (16% of their size). That missed our marks, but beat predicting no change between like cases. The others' mean misses were: HISS 0.36 eV (17%), r²SCAN 0.39 eV (18%). At the Si and Ge of a channel, its barriers counted from H₂ in the gas were on average 0.33 eV too low (21%), and its energies to free an H atom 0.48 eV too high (18%). Some of the measured barriers count from H₂ dissolved in the oxide, which could move that first error by 0.1 eV (6%) either way. Those are all in Si, SiGe, SiC or SiO₂, and no other material's, passivant's or step's energy was checked."], "members": [{"member": "H₂", "note": "The step is Si–O + H₂ → Si–H + H–O. In HSE06 and r²SCAN the program warned that an end may lie above its minimum, which would make the barrier from it too low. In r²SCAN the path dips at least 0.07 eV under its start on that side of the top, so the barrier from that dip is higher. In r²SCAN another route's start, with the reactants placed otherwise, lies 0.19 eV under this one's, so the barrier from there is that much higher. The two paths differ in whether N159–Hf205 changes, so some of the functionals' spread may come from that.", "HSE06": 1.5, "HISS": 1.57, "r²SCAN": 1.57, "r²SCAN+rVV10": 1.57, "RPBE": 1.42}, {"member": "H₂O", "note": "The step is Si–O + H₂O → Si–OH + H–O. In r²SCAN another route's start, with the reactants placed otherwise, lies 0.29 eV under this one's, so the barrier from there is that much higher. The two paths differ in whether N159–Hf205 changes, so some of the functionals' spread may come from that.", "HSE06": 0.62, "HISS": 0.67, "r²SCAN": 0.63, "r²SCAN+rVV10": 0.63, "RPBE": 0.62}], "agreement": {"margin": 0.05, "all methods": {"on_each_member's_sign": {"agree": 2, "disagree": 0}, "on_each_pair's_order": {"agree": 1, "disagree": 0}}, "HISS against HSE06": {"on_each_member's_sign": {"agree": 2, "disagree": 0}, "on_each_pair's_order": {"agree": 1, "disagree": 0}, "mean_difference": 0.06, "mean_absolute_difference_as_percent_of_the_mean_size": 5.7, "mean_absolute_difference_in_changes_between_members_as_percent_of_their_mean_size": 2.3}, "r²SCAN against HSE06": {"on_each_member's_sign": {"agree": 2, "disagree": 0}, "on_each_pair's_order": {"agree": 1, "disagree": 0}, "mean_difference": 0.04, "mean_absolute_difference_as_percent_of_the_mean_size": 3.8, "mean_absolute_difference_in_changes_between_members_as_percent_of_their_mean_size": 6.8}, "r²SCAN+rVV10 against HSE06": {"on_each_member's_sign": {"agree": 2, "disagree": 0}, "on_each_pair's_order": {"agree": 1, "disagree": 0}, "mean_difference": 0.04, "mean_absolute_difference_as_percent_of_the_mean_size": 3.8, "mean_absolute_difference_in_changes_between_members_as_percent_of_their_mean_size": 6.8}, "RPBE against HSE06": {"on_each_member's_sign": {"agree": 2, "disagree": 0}, "on_each_pair's_order": {"agree": 1, "disagree": 0}, "mean_difference": -0.04, "mean_absolute_difference_as_percent_of_the_mean_size": 3.8, "mean_absolute_difference_in_changes_between_members_as_percent_of_their_mean_size": 9.1}}}, {"quantity": "the top's height over the separated reactants, with the site neutral, any molecule in the gas and any carrier at the band edge of Si, in eV", "methods_and_checks": ["Plane-wave PAW DFT, with waves that fade out about a cutoff of 510 eV and end at 561, the one k-point (¼, ¼, ¼) and 0.01 eV of Gaussian smearing. A learned potential proposed each route, and r²SCAN and HSE06 each relaxed its ends and its elastic band, unless a member's note says otherwise. The other hybrids are single points on HSE06's path, and the other functionals on r²SCAN's. Each member has its own lowest route, so the partner atoms can differ, as well as what the series changes. A route has a start and an end. Each is this route's own local minimum, with the reactants or the products side by side, and their lowest form can lie well under it. Against 10 measured activation energies of H₂'s reaction with dangling bonds and of the H's loss, with zero-point terms, HSE06 was 0.35 eV off on average (16% of their size). That missed our marks, but beat predicting no change between like cases. The others' mean misses were: HISS 0.36 eV (17%), r²SCAN 0.39 eV (18%). At the Si and Ge of a channel, its barriers counted from H₂ in the gas were on average 0.33 eV too low (21%), and its energies to free an H atom 0.48 eV too high (18%). Some of the measured barriers count from H₂ dissolved in the oxide, which could move that first error by 0.1 eV (6%) either way. Those are all in Si, SiGe, SiC or SiO₂, and no other material's, passivant's or step's energy was checked."], "members": [{"member": "H₂", "note": "The step is Si–O + H₂ → Si–H + H–O. In HSE06 and r²SCAN the program warned that an end may lie above its minimum, which would make the barrier from it too low. In r²SCAN the path dips at least 0.07 eV under its start on that side of the top, so the barrier from that dip is higher. In r²SCAN another route's start, with the reactants placed otherwise, lies 0.19 eV under this one's, so the barrier from there is that much higher. The two paths differ in whether N159–Hf205 changes, so some of the functionals' spread may come from that.", "HSE06": 2.27, "HISS": 2.33, "r²SCAN": 2.23, "r²SCAN+rVV10": 2.14, "RPBE": 2.43}, {"member": "H₂O", "note": "The step is Si–O + H₂O → Si–OH + H–O. In r²SCAN another route's start, with the reactants placed otherwise, lies 0.29 eV under this one's, so the barrier from there is that much higher. The two paths differ in whether N159–Hf205 changes, so some of the functionals' spread may come from that.", "HSE06": 1.0, "HISS": 0.95, "r²SCAN": 0.79, "r²SCAN+rVV10": 0.58, "RPBE": 1.43}], "agreement": {"margin": 0.05, "all methods": {"on_each_member's_sign": {"agree": 2, "disagree": 0}, "on_each_pair's_order": {"agree": 1, "disagree": 0}}, "HISS against HSE06": {"on_each_member's_sign": {"agree": 2, "disagree": 0}, "on_each_pair's_order": {"agree": 1, "disagree": 0}, "mean_difference": 0.005, "mean_absolute_difference_as_percent_of_the_mean_size": 3.4, "mean_absolute_difference_in_changes_between_members_as_percent_of_their_mean_size": 8.7}, "r²SCAN against HSE06": {"on_each_member's_sign": {"agree": 2, "disagree": 0}, "on_each_pair's_order": {"agree": 1, "disagree": 0}, "mean_difference": -0.125, "mean_absolute_difference_as_percent_of_the_mean_size": 7.6, "mean_absolute_difference_in_changes_between_members_as_percent_of_their_mean_size": 13.4}, "r²SCAN+rVV10 against HSE06": {"on_each_member's_sign": {"agree": 2, "disagree": 0}, "on_each_pair's_order": {"agree": 1, "disagree": 0}, "mean_difference": -0.275, "mean_absolute_difference_as_percent_of_the_mean_size": 16.8, "mean_absolute_difference_in_changes_between_members_as_percent_of_their_mean_size": 22.8}, "RPBE against HSE06": {"on_each_member's_sign": {"agree": 2, "disagree": 0}, "on_each_pair's_order": {"agree": 1, "disagree": 0}, "mean_difference": 0.295, "mean_absolute_difference_as_percent_of_the_mean_size": 18.0, "mean_absolute_difference_in_changes_between_members_as_percent_of_their_mean_size": 21.3}}}]}